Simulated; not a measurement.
{"formula": "PbAuF5", "space_group": "C2/c", "property": "band gap", "method": {"name": "HSE06, without phonons or spin–orbit coupling, but for the values that name the coupling", "program": "dft", "known_error": "In our tests on 150 semiconductors to which it gave 1 to 4 eV, HSE06 missed the measured gap by 0.3 eV on average, and was up to about 1 eV too narrow in ionic ones."}, "notes": ["The change that spin–orbit coupling makes to the gap is from HSE06 made self-consistent with it.", "In our tests on five halides of Tl or Pb, HSE06's gap with the coupling was 0.4 to 1.0 eV narrower than the measured one."], "values": {"band_gap_eV": 2.72, "gap_type": "direct", "valence_top_at": "Γ", "conduction_bottom_at": "Γ", "least_direct_gap_eV": 2.72, "band_gap_with_spin_orbit_eV": 2.83, "least_direct_gap_with_spin_orbit_eV": 2.83}, "structure": {"cell": {"a": 7.277, "b": 10.111, "c": 6.421, "beta": 100.1}, "sites": [["Pb", "4e", 0, 0.3453, 0.25], ["Au", "4a", 0, 0, 0], ["F", "4b", 0, 0.5, 0], ["F", "8f", 0.1813, 0.1225, 0.146], ["F", "8f", 0.1514, 0.149, 0.6162]], "relaxed_in": "r²SCAN+rVV10", "starting_structure": "a calculated one from the Alexandria database"}, "ground_state": {"method": "r²SCAN+rVV10", "program": "dft", "energy_above_hull_meV_per_atom": 41, "band_gap_eV": 1.7, "band_gap_with_spin_orbit_eV": 1.78, "magnetic_order": "none"}, "run_times": {"this_property": ["HSE06 single point with band energies, 2 runs (14 atoms): 17 s (3×3×3 k-mesh, bands at 1 k-point) and 55 s (45 k-points, bands at 7 k-points) on 16 vCPUs.", "HSE06+SOC single point with band energies (14 atoms, 3×3×3 k-mesh, bands at 1 k-point): 67 s on 16 vCPUs (AMD EPYC).", "Together these used 37 vCPU-minutes."]}}